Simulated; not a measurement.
{"formula": "MgIn12Ga6", "space_group": "R-3", "property": "Bader charges", "method": {"name": "r²SCAN, with Bader's analysis of the density", "program": "our DFT code", "known_error": "In our tests on over 100 crystals, our DFT code's and VASP's mean charges of an element differed by 0.01 e in the median, and by about 0.3 e at most, in perchlorates, where our DFT code's match a calculation with all the electrons."}, "notes": ["Sites are numbered by element in the order of the structure's list, and are given only where an element's atoms differ by 0.05 e or more.", "A Bader charge is not an oxidation state: in a salt it's usually smaller, and in an alloy it also counts how the atoms share the space.", "Our own script averages the atoms' charges, and gives any maximum of the density on a bond between two like atoms of a non-metal or metalloid to those atoms.", "Electrons between the atoms, as in an electride, count as an atom's unless the density has a maximum there."], "caution": "The crystal's structure or ground state is in some doubt; see the notes after the results.", "values": {"mean_charges_e": {"Mg": 1.41, "In": -0.03, "Ga": -0.18}, "charges_of_unlike_sites_e": {"In1": -0.14, "In2": 0.09}, "mean_basin_volumes_Å3": {"Mg": 9.8, "In": 27.6, "Ga": 21.9}}, "structure": {"cell": {"a": 11.876, "c": 11.605}, "sites": [["Mg", "3a", 0, 0, 0], ["In", "18f", 0.0597, 0.4459, 0.6171], ["In", "18f", 0.0049, 0.8469, 0.2887], ["Ga", "18f", 0.0251, 0.2288, 0.4638]], "relaxed_in": "r²SCAN", "starting_structure": "a calculated one from the Alexandria database"}, "ground_state": {"method": "r²SCAN", "program": "our DFT code", "energy_above_hull_meV_per_atom": 91, "magnetic_order": "none"}, "notes_on_the_results": {"notes": ["The remaining notes are on the crystal's structure and ground state.", "The crystal's relaxation moved far from the starting structure."]}, "run_times": {"this_property": ["Our DFT code, r²SCAN single point with Bader charges (19 atoms, 250 k-points): 31 s on 16 vCPUs (Intel Xeon)."]}}